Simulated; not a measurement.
{"subject": "Diffusion of Se along the coincidence interface of Mo(110) with Ti-terminated TiN(111)", "series": ["Solutes and the host's own atoms diffusing along the coincidence interface of Mo(110) with Ti-terminated TiN(111), in which the moving element changes", "Diffusion of Se along interfaces of Mo (bcc), in which the liner or cap changes"], "method": "Plane-wave PAW r²SCAN, at a cutoff of 510 eV, with no spin–orbit coupling, zero-point energy, tunnelling or entropy. The periodic cell has 175 sites and one defect, 7.7 Å from its images. Its size is fixed, as are the atoms at its second interface, 13.5 Å away through the Mo and 9.6 Å on the other side. The perfect crystal's cell has 128 sites, and meshes that are about as dense. A learned potential proposed the defect's forms and the hops between them, some of several atoms at once, from 4.5 Å into the Mo, where heights are negative, to 1.0 Å beyond the interface. The guest wasn't tried on the sites of the TiN or inside that, where it may lie lower. An optimiser of ours then relaxed on r²SCAN's forces the forms that might be lowest, and the forms and saddles of the lowest routes, aiming at 0.03 eV/Å, on 4 k-points and with a Gaussian smearing of 0.25 eV. Those runs had no spin. Hops in which atoms pass from site to site in a ring round the cell were left out. Each relaxed hop was traced from end to end, in steps that move no atom by more than about 1 Å, so a short one may have no points but its ends and its top. No frequencies were calculated. Each energy is a single point on 24 k-points, with a search for lower electronic states, extrapolated from a smearing of 0.15 eV. There the program solves a few k-points and interpolates to the rest, and the search's trials take a coarser mesh. The other methods are such single points on r²SCAN's deciding structures, on 24 k-points, scaled to their own volume of Mo: PBEsol (480 eV, lengths × 0.9932) and RPBE (480 eV, lengths × 1.008). Lengths, charges and moments are r²SCAN's. A route is a chain of hops that carries Se on without end, at least partly along the named direction, and its migration barrier is its highest point over that defect's lowest form. A guest and its vacancy or extra atom travel together, within about half the cell's width, so routes on which they part are left out. Each activation energy counts from the lowest state in its own cell, so where the interface binds the mover it can have a higher one than the crystal and still carry more. An activation energy adds the cost of forming that defect from the lowest state of Se in the same cell, with the host's atoms taken from or given to the perfect crystal.", "known_errors": "In random cases without a gap, a second search, twice as hard and on another potential, changed the easiest direction's value by 0.03 eV on average (2% of the mean value), and by over 0.1 eV in 4 of 32, and the other direction's by 0.02 eV on average (1% of the mean value), and by over 0.1 eV in 3 of 32. In tests, mostly of metals' grain boundaries, a new search in a cell of about twice the area changed the easiest direction's value by 0.15 eV on average (8% of the mean value), and by over 0.1 eV in 7 of 12, and the other direction's by 0.13 eV on average (6% of the mean value), and by over 0.1 eV in 3 of 11. One ordered boundary or interface at 0 K isn't a real one, which is more disordered and has many routes.", "lab_check": "This sort missed its lab check, of activation energies along wires' interfaces. Differences between liners or caps were off by 0.39 eV, or 128% of their measured size. Real liners and caps are often amorphous, and ours are crystals.", "clean_interface": {"method": "r²SCAN", "surface_cells_of_wire_and_partner": [14, 13], "angle_between_their_shortest_lattice_vectors_deg": 0.8, "wire_strain_percent": 0, "partner_principal_strains_percent": [0.2, -2.7], "wire_thickness_A": 13.5, "partner_thickness_A": 9.7, "wire_atoms_in_a_full_layer": 14, "wire_atoms_added_at_the_interface": 0, "wires_outer_layers": [{"atoms": 14, "spacing_from_the_partners_first_layer_A": 2.35}], "pairs_across_the_interface": {"Mo-N": {"shortest_A": 3.59}, "Mo-Ti": {"shortest_A": 2.71, "within_3.77_A": {"pairs_per_nm2": 51.9, "mean_A": 3.07}}}, "work_of_separation_J_m2": 5.09, "work_of_parting_one_layer_within_the_wire_J_m2": 6.05, "found_by": "learned potentials' searches over translations and the number of the wire's atoms, with the lowest forms relaxed in r²SCAN. The orientation and termination were chosen, and the interface was kept sharp."}, "in_the_perfect_crystal": [{"defect": "Se on a site", "searched": {"PET-MAD": {"starts": 5, "forms": 1}, "r²SCAN": {"forms": 1}}, "forms": [{"form": "A", "Se": {"neighbours_A": {"Mo": [2.74, 2.74, 2.74, 2.74, 2.74, 2.74, 2.74, 2.75, 3.17, 3.18, 3.18, 3.18, 3.18, 3.18]}, "next_atom_beyond_those_A": 4.45, "Voronoi_volume_A3": 15.9, "from_the_nearest_Mo_site_A": 0.0, "Bader_charge_e": -0.89}, "over_the_lowest_form_eV": {"r²SCAN": 0.0}}], "lowest_form_over_the_lowest_state_of_Se_here_eV": {"r²SCAN": 0.0, "PBEsol": 0.0, "RPBE": 0.0}}, {"defect": "Se in place of Mo, with one Mo vacancy", "searched": {"PET-MAD": {"starts": 25, "forms": 5, "paths": 14}, "r²SCAN": {"forms": 2, "paths": 2, "further_tops_looked_at": 1}}, "forms": [{"form": "A", "Se": {"neighbours_A": {"Mo": [2.6, 2.61, 2.61, 2.86, 2.86, 2.86, 2.98, 2.98, 2.99]}, "next_atom_beyond_those_A": 3.33, "Voronoi_volume_A3": 18.6, "from_the_nearest_Mo_site_A": 0.59, "Bader_charge_e": -0.83}, "emptiest_Mo_site_before_it_was_emptied": {"neighbours_A": {"Mo": [2.73, 2.73, 2.73, 2.73, 2.73, 2.73, 2.73, 2.73, 3.15, 3.15, 3.15, 3.15, 3.15, 3.15]}, "next_atom_beyond_those_A": 4.46, "Voronoi_volume_A3": 15.6}, "nearest_atom_to_that_site_now_A": 2.14, "Se_to_that_A": 2.14, "over_the_lowest_form_eV": {"r²SCAN": 0.0}}, {"form": "B", "Se": {"neighbours_A": {"Mo": [2.67, 2.67, 2.67, 2.67, 2.82, 2.82, 2.83, 2.83, 3.16, 3.17, 3.17, 3.17, 3.35]}, "next_atom_beyond_those_A": 4.32, "Voronoi_volume_A3": 16.4, "from_the_nearest_Mo_site_A": 0.16, "Bader_charge_e": -0.93}, "emptiest_Mo_site_before_it_was_emptied": {"neighbours_A": {"Mo": [2.73, 2.73, 2.73, 2.73, 2.73, 2.73, 2.73, 2.73, 3.15, 3.15, 3.15, 3.15, 3.15, 3.15]}, "next_atom_beyond_those_A": 4.46, "Voronoi_volume_A3": 15.6}, "nearest_atom_to_that_site_now_A": 2.7, "Se_to_that_A": 2.99, "over_the_lowest_form_eV": {"r²SCAN": 0.43}}], "lowest_form_over_the_lowest_state_of_Se_here_eV": {"r²SCAN": 2.27, "PBEsol": 2.34, "RPBE": 2.07}, "main_hops": [{"hop": 1, "between_forms": ["B", "B"], "atoms_that_move_A": [["Se", 2.83]], "Se_at_the_top": {"neighbours_A": {"Mo": [2.36, 2.36, 2.37, 2.37]}, "next_atom_beyond_those_A": 3.54, "Voronoi_volume_A3": 19.5, "Bader_charge_e": -0.71}, "top_over_its_two_ends_eV": {"r²SCAN": [1.26, 1.26]}, "top_over_the_lowest_form_eV": {"r²SCAN": 1.69}}, {"hop": 2, "between_forms": ["A", "B"], "atoms_that_move_A": [["Mo", 2.75]], "Mo_at_the_top": {"neighbours_A": {"Se": [2.63], "Mo": [2.67, 2.67, 2.67, 2.69, 2.69]}, "next_atom_beyond_those_A": 3.32, "Voronoi_volume_A3": 19.3, "Bader_charge_e": 0.2}, "top_over_its_two_ends_eV": {"r²SCAN": [1.78, 1.35]}, "top_over_the_lowest_form_eV": {"r²SCAN": 1.78}}], "lowest_route_in_any_direction": {"hops_in_a_repeat": 5, "repeat_A": 3.15, "highest_hop": 2, "migration_barrier_eV": {"r²SCAN": 1.78, "PBEsol": 1.61, "RPBE": 1.6}}}, {"defect": "Se as an interstitial, or on a site beside an interstitial Mo atom", "searched": {"PET-MAD": {"starts": 65, "forms": 6, "paths": 175}, "r²SCAN": {"forms": 3, "paths": 1, "further_tops_looked_at": 5}}, "forms": [{"form": "A", "Se": {"neighbours_A": {"Mo": [2.24, 2.3, 2.3, 2.54, 2.55]}, "next_atom_beyond_those_A": 2.97, "Voronoi_volume_A3": 13.7, "from_the_nearest_Mo_site_A": 1.2, "Bader_charge_e": -0.92}, "host_atoms_well_off_their_sites": 1, "over_the_lowest_form_eV": {"r²SCAN": 0.0}}, {"form": "B", "Se": {"neighbours_A": {"Mo": [2.25, 2.27, 2.29, 2.32]}, "next_atom_beyond_those_A": 2.7, "Voronoi_volume_A3": 13.3, "from_the_nearest_Mo_site_A": 1.6, "Bader_charge_e": -0.91}, "over_the_lowest_form_eV": {"r²SCAN": 0.04}}, {"form": "C", "Se": {"neighbours_A": {"Mo": [2.24, 2.24, 2.39, 2.39, 2.39, 2.39]}, "next_atom_beyond_those_A": 3.56, "Voronoi_volume_A3": 12.7, "from_the_nearest_Mo_site_A": 1.58, "Bader_charge_e": -0.98}, "over_the_lowest_form_eV": {"r²SCAN": 0.09}}], "lowest_form_over_the_lowest_state_of_Se_here_eV": {"r²SCAN": 5.29, "PBEsol": 5.38, "RPBE": 4.95}, "main_hops": [{"hop": 1, "between_forms": ["A", "A"], "atoms_that_move_A": [["Se", 1.06]], "Se_at_the_top": {"neighbours_A": {"Mo": [2.26, 2.27, 2.29, 2.3, 2.74, 2.78, 2.87, 2.89]}, "next_atom_beyond_those_A": 3.54, "Voronoi_volume_A3": 13.3, "Bader_charge_e": -0.91}, "top_over_its_two_ends_eV": {"r²SCAN": [0.04, 0.04]}, "top_over_the_lowest_form_eV": {"r²SCAN": 0.04}}], "lowest_route_in_any_direction": {"hops_in_a_repeat": 6, "repeat_A": 3.15, "highest_hop": 1, "migration_barrier_eV": {"r²SCAN": 0.04, "PBEsol": 0.1, "RPBE": 0.08}}}], "at_the_interface": [{"defect": "Se on a site", "searched": {"PET-MAD": {"starts": 44, "forms": 28}, "r²SCAN": {"forms": 7}}, "forms": [{"form": "A", "Se": {"height_A": -1.04, "neighbours_A": {"Ti": [2.62, 2.88, 2.92], "Mo": [2.63, 2.67, 2.71, 2.74, 2.94, 3.0, 3.04, 3.23]}, "next_atom_beyond_those_A": 3.29, "Voronoi_volume_A3": 16.3, "from_the_nearest_Mo_site_A": 0.25, "Bader_charge_e": -1.08}, "over_the_lowest_form_eV": {"r²SCAN": 0.0}}, {"form": "B", "Se": {"height_A": -0.93, "neighbours_A": {"Ti": [2.63, 2.76, 2.77], "Mo": [2.64, 2.71, 2.77, 2.83, 2.95, 2.95, 3.1]}, "next_atom_beyond_those_A": 3.33, "Voronoi_volume_A3": 16.4, "from_the_nearest_Mo_site_A": 0.33, "Bader_charge_e": -1.15}, "over_the_lowest_form_eV": {"r²SCAN": 0.01}}, {"form": "C", "Se": {"height_A": -1.06, "neighbours_A": {"Ti": [2.63, 2.83, 3.06], "Mo": [2.67, 2.68, 2.72, 2.74, 2.9, 2.94, 3.1, 3.24, 3.26, 3.41], "N": [3.42]}, "next_atom_beyond_those_A": 3.79, "Voronoi_volume_A3": 16.5, "from_the_nearest_Mo_site_A": 0.24, "Bader_charge_e": -1.07}, "over_the_lowest_form_eV": {"r²SCAN": 0.05}}], "lowest_form_over_the_lowest_state_of_Se_here_eV": {"r²SCAN": 0.0, "PBEsol": 0.0, "RPBE": 0.0}}, {"defect": "Se in place of Mo, with one Mo vacancy", "searched": {"PET-MAD": {"starts": 312, "forms": 248, "paths": 443}, "r²SCAN": {"forms": 22, "paths": 18, "further_tops_looked_at": 21}}, "forms": [{"form": "A", "Se": {"height_A": -0.86, "neighbours_A": {"Mo": [2.64, 2.71, 2.89, 2.9, 3.07], "Ti": [2.65, 2.66, 2.71]}, "next_atom_beyond_those_A": 3.54, "Voronoi_volume_A3": 19.6, "from_the_nearest_Mo_site_A": 1.03, "Bader_charge_e": -1.12}, "emptiest_Mo_site_before_it_was_emptied": {"height_A": -1.21, "neighbours_A": {"Mo": [2.68, 2.68, 2.69, 2.71, 2.74, 2.75, 3.12, 3.14, 3.19, 3.22], "Ti": [2.73, 3.05, 3.12]}, "next_atom_beyond_those_A": 3.61, "Voronoi_volume_A3": 16.2}, "nearest_atom_to_that_site_now_A": 1.83, "Se_to_that_A": 1.83, "over_the_lowest_form_eV": {"r²SCAN": 0.0}}, {"form": "B", "Se": {"height_A": -0.87, "neighbours_A": {"Mo": [2.62, 2.72, 2.86, 2.96, 3.02], "Ti": [2.63, 2.65, 2.75]}, "next_atom_beyond_those_A": 3.52, "Voronoi_volume_A3": 19.5, "from_the_nearest_Mo_site_A": 1.2, "Bader_charge_e": -1.12}, "emptiest_Mo_site_before_it_was_emptied": {"height_A": -1.2, "neighbours_A": {"Mo": [2.66, 2.69, 2.71, 2.71, 2.73, 2.75, 3.13, 3.14, 3.15, 3.22], "Ti": [2.72, 3.0, 3.15]}, "next_atom_beyond_those_A": 3.6, "Voronoi_volume_A3": 16.1}, "nearest_atom_to_that_site_now_A": 1.66, "Se_to_that_A": 1.66, "over_the_lowest_form_eV": {"r²SCAN": 0.01}}, {"form": "C", "Se": {"height_A": -0.85, "neighbours_A": {"Mo": [2.65, 2.71, 2.85, 2.92, 3.12], "Ti": [2.65, 2.67, 2.68]}, "next_atom_beyond_those_A": 3.52, "Voronoi_volume_A3": 19.6, "from_the_nearest_Mo_site_A": 0.88, "Bader_charge_e": -1.12}, "emptiest_Mo_site_before_it_was_emptied": {"height_A": -1.19, "neighbours_A": {"Mo": [2.68, 2.7, 2.72, 2.73, 2.74, 2.76, 3.12, 3.15, 3.2, 3.22], "Ti": [2.74, 2.94, 3.27]}, "next_atom_beyond_those_A": 3.61, "Voronoi_volume_A3": 16.4}, "nearest_atom_to_that_site_now_A": 2.0, "Se_to_that_A": 2.0, "over_the_lowest_form_eV": {"r²SCAN": 0.08}}, {"form": "D", "Se": {"height_A": -0.99, "neighbours_A": {"Mo": [2.59, 2.62, 2.7, 2.73, 3.01, 3.1, 3.25], "Ti": [2.63, 2.79, 2.81]}, "next_atom_beyond_those_A": 3.32, "Voronoi_volume_A3": 16.7, "from_the_nearest_Mo_site_A": 0.36, "Bader_charge_e": -1.14}, "emptiest_Mo_site_before_it_was_emptied": {"height_A": -1.18, "neighbours_A": {"Mo": [2.67, 2.71, 2.72, 2.72, 2.74, 2.76, 3.12, 3.13, 3.16, 3.19], "Ti": [2.71, 2.9, 3.24]}, "next_atom_beyond_those_A": 3.59, "Voronoi_volume_A3": 16.1}, "nearest_atom_to_that_site_now_A": 2.59, "Se_to_that_A": 2.92, "over_the_lowest_form_eV": {"r²SCAN": 0.9}}, {"form": "E", "Se": {"height_A": -1.07, "neighbours_A": {"Ti": [2.63, 2.85, 3.14], "Mo": [2.69, 2.73, 2.73, 2.74, 2.76, 2.89, 3.07, 3.21, 3.23]}, "next_atom_beyond_those_A": 3.46, "Voronoi_volume_A3": 16.5, "from_the_nearest_Mo_site_A": 0.12, "Bader_charge_e": -1.13}, "emptiest_Mo_site_before_it_was_emptied": {"height_A": -1.21, "neighbours_A": {"Mo": [2.68, 2.68, 2.69, 2.71, 2.74, 2.75, 3.12, 3.14, 3.19, 3.22], "Ti": [2.73, 3.05, 3.12]}, "next_atom_beyond_those_A": 3.61, "Voronoi_volume_A3": 16.2}, "nearest_atom_to_that_site_now_A": 2.6, "Se_to_that_A": 3.21, "over_the_lowest_form_eV": {"r²SCAN": 0.94}}, {"form": "F", "Se": {"height_A": -0.73, "neighbours_A": {"Mo": [2.43, 2.59, 2.71], "Ti": [2.45, 2.67, 2.71]}, "next_atom_beyond_those_A": 3.26, "Voronoi_volume_A3": 18.7, "from_the_nearest_Mo_site_A": 1.07, "Bader_charge_e": -1.17}, "emptiest_Mo_site_before_it_was_emptied": {"height_A": -1.17, "neighbours_A": {"Mo": [2.71, 2.72, 2.72, 2.74, 2.75, 2.78], "Ti": [2.79, 2.84]}, "next_atom_beyond_those_A": 3.14, "Voronoi_volume_A3": 16.5}, "nearest_atom_to_that_site_now_A": 2.32, "Se_to_that_A": 2.32, "over_the_lowest_form_eV": {"r²SCAN": 1.17}}], "lowest_form_over_the_lowest_state_of_Se_here_eV": {"r²SCAN": 1.66, "PBEsol": 1.82, "RPBE": 1.52}, "main_hops": [{"hop": 1, "between_forms": ["D", "E"], "atoms_that_move_A": [["Se", 2.93]], "Se_at_the_top": {"height_A": -0.75, "neighbours_A": {"Ti": [2.35, 2.89, 2.9], "Mo": [2.37, 2.56, 2.66]}, "next_atom_beyond_those_A": 3.37, "Voronoi_volume_A3": 19.3, "Bader_charge_e": -1.09}, "top_over_its_two_ends_eV": {"r²SCAN": [0.85, 0.81]}, "top_over_the_lowest_form_eV": {"r²SCAN": 1.75}}, {"hop": 2, "between_forms": ["one that isn't listed", "one that isn't listed"], "atoms_that_move_A": [["Mo", 2.73]], "Mo_at_the_top": {"height_A": -1.17, "neighbours_A": {"Mo": [2.64, 2.68, 2.74], "Ti": [2.74, 2.76], "Se": [2.81]}, "next_atom_beyond_those_A": 3.23, "Voronoi_volume_A3": 19.9, "Bader_charge_e": -0.31}, "top_over_the_lowest_form_eV": {"r²SCAN": 1.89}}, {"hop": 3, "between_forms": ["F", "A"], "atoms_that_move_A": [["Mo", 2.93]], "Mo_at_the_top": {"height_A": -1.1, "neighbours_A": {"Mo": [2.47, 2.53, 2.62], "Ti": [2.53], "Se": [2.61]}, "next_atom_beyond_those_A": 3.14, "Voronoi_volume_A3": 19.1, "Bader_charge_e": -0.19}, "top_over_its_two_ends_eV": {"r²SCAN": [0.73, 1.9]}, "top_over_the_lowest_form_eV": {"r²SCAN": 1.9}}], "lowest_route_along_[-111]": {"hops_in_a_repeat": 18, "repeat_A": {"[-111]": 7.28, "[1-12]": 2.57}, "highest_hop": 3, "migration_barrier_eV": {"r²SCAN": 1.9, "PBEsol": 1.84, "RPBE": 1.78}}, "lowest_route_along_[1-12]": {"hops_in_a_repeat": 18, "repeat_A": {"[-111]": 7.28, "[1-12]": 2.57}, "highest_hop": 3, "migration_barrier_eV": {"r²SCAN": 1.9, "PBEsol": 1.84, "RPBE": 1.78}}}, {"defect": "Se as an interstitial, or on a site beside an interstitial Mo atom", "searched": {"PET-MAD": {"starts": 332, "forms": 78, "paths": 381}, "r²SCAN": {"forms": 14, "paths": 16, "further_tops_looked_at": 24}}, "forms": [{"form": "A", "Se": {"height_A": -0.37, "neighbours_A": {"Mo": [2.31, 2.33, 2.46, 2.51], "Ti": [2.34, 2.36]}, "next_atom_beyond_those_A": 2.94, "Voronoi_volume_A3": 12.6, "from_the_nearest_Mo_site_A": 1.77, "Bader_charge_e": -1.32}, "over_the_lowest_form_eV": {"r²SCAN": 0.0}}, {"form": "B", "Se": {"height_A": -0.37, "neighbours_A": {"Mo": [2.3, 2.34, 2.48, 2.5], "Ti": [2.34, 2.36]}, "next_atom_beyond_those_A": 2.94, "Voronoi_volume_A3": 12.7, "from_the_nearest_Mo_site_A": 1.63, "Bader_charge_e": -1.32}, "over_the_lowest_form_eV": {"r²SCAN": 0.04}}, {"form": "C", "Se": {"height_A": -0.37, "neighbours_A": {"Ti": [2.32, 2.38], "Mo": [2.32, 2.32, 2.45, 2.52]}, "next_atom_beyond_those_A": 2.93, "Voronoi_volume_A3": 12.7, "from_the_nearest_Mo_site_A": 1.72, "Bader_charge_e": -1.31}, "over_the_lowest_form_eV": {"r²SCAN": 0.07}}, {"form": "D", "Se": {"height_A": -0.33, "neighbours_A": {"Mo": [2.26, 2.3], "Ti": [2.34, 2.36]}, "next_atom_beyond_those_A": 2.6, "Voronoi_volume_A3": 13.2, "from_the_nearest_Mo_site_A": 1.49, "Bader_charge_e": -1.22}, "over_the_lowest_form_eV": {"r²SCAN": 1.79}}, {"form": "E", "Se": {"height_A": -0.41, "neighbours_A": {"Ti": [2.26, 2.52], "Mo": [2.27, 2.36, 2.43, 2.57]}, "next_atom_beyond_those_A": 2.91, "Voronoi_volume_A3": 13.0, "from_the_nearest_Mo_site_A": 1.29, "Bader_charge_e": -1.26}, "host_atoms_well_off_their_sites": 1, "over_the_lowest_form_eV": {"r²SCAN": 2.06}}], "lowest_form_over_the_lowest_state_of_Se_here_eV": {"r²SCAN": 1.8, "PBEsol": 1.92, "RPBE": 1.75}, "main_hops": [{"hop": 1, "between_forms": ["one that isn't listed", "one that isn't listed"], "atoms_that_move_A": [["Se", 2.96], ["Mo", 1.28]], "Se_at_the_top": {"height_A": -0.57, "neighbours_A": {"Mo": [2.31, 2.35, 2.63, 2.75], "Ti": [2.41, 2.47, 2.9]}, "next_atom_beyond_those_A": 2.97, "Voronoi_volume_A3": 14.2, "Bader_charge_e": -1.21}, "top_over_the_lowest_form_eV": {"r²SCAN": 2.36}}, {"hop": 2, "between_forms": ["one that isn't listed", "one that isn't listed"], "atoms_that_move_A": [["Se", 2.98], ["Mo", 1.27]], "Se_at_the_top": {"height_A": -0.53, "neighbours_A": {"Mo": [2.3, 2.35, 2.65, 2.72], "Ti": [2.41, 2.43, 2.83]}, "next_atom_beyond_those_A": 3.05, "Voronoi_volume_A3": 14.1, "Bader_charge_e": -1.21}, "top_over_the_lowest_form_eV": {"r²SCAN": 2.41}}, {"hop": 3, "between_forms": ["E", "D"], "atoms_that_move_A": [["Se", 1.6], ["Mo", 1.4], ["Mo", 1.02], ["Mo", 0.9]], "Se_at_the_top": {"height_A": -0.31, "neighbours_A": {"Ti": [2.25, 2.44, 2.59], "Mo": [2.26, 2.33, 2.33], "N": [2.82]}, "next_atom_beyond_those_A": 3.21, "Voronoi_volume_A3": 12.9, "Bader_charge_e": -1.28}, "top_over_its_two_ends_eV": {"r²SCAN": [0.37, 0.64]}, "top_over_the_lowest_form_eV": {"r²SCAN": 2.44}}], "lowest_route_along_[-111]": {"hops_in_a_repeat": 9, "repeat_A": {"[-111]": 9.1, "[1-12]": 10.29}, "highest_hop": 3, "migration_barrier_eV": {"r²SCAN": 2.44, "PBEsol": 2.36, "RPBE": 2.24}}, "lowest_route_along_[1-12]": {"hops_in_a_repeat": 9, "repeat_A": {"[-111]": 9.1, "[1-12]": 10.29}, "highest_hop": 3, "migration_barrier_eV": {"r²SCAN": 2.44, "PBEsol": 2.36, "RPBE": 2.24}}}], "result": {"in the perfect crystal": {"carried_in_r²SCAN_by": "Se in place of Mo, with one Mo vacancy", "activation_energy_eV": {"r²SCAN": 4.05, "PBEsol": 3.95, "RPBE": 3.67}}, "along [-111]": {"carried_in_r²SCAN_by": "Se in place of Mo, with one Mo vacancy", "activation_energy_eV": {"r²SCAN": 3.56, "PBEsol": 3.66, "RPBE": 3.3}}, "along [1-12]": {"carried_in_r²SCAN_by": "Se in place of Mo, with one Mo vacancy", "activation_energy_eV": {"r²SCAN": 3.56, "PBEsol": 3.66, "RPBE": 3.3}}, "segregation_energy_eV_negative_if_bound": {"r²SCAN": -1.14, "PBEsol": -0.99, "RPBE": -0.99}, "easiest_top_over_the_lowest_state_in_the_perfect_crystal_eV": {"r²SCAN": 2.41, "PBEsol": 2.67, "RPBE": 2.31}, "easiest_direction_less_the_perfect_crystal_eV": {"r²SCAN": -0.49, "PBEsol": -0.29, "RPBE": -0.38}, "agreement": "The methods agree on the sign. In r²SCAN, PBEsol and RPBE the activation energy is lower along the interface. They span 0.20 eV, or 41% of the largest.", "with_the_segregation_energy_counted": {"about": "That difference plus the segregation energy is the change in the activation energy of the flux of Se, while it's dilute and in equilibrium with the perfect crystal. A strongly bound one soon fills its sites, and then gains less.", "easiest_direction_less_the_perfect_crystal_eV": {"r²SCAN": -1.64, "PBEsol": -1.28, "RPBE": -1.37}, "agreement": "The methods agree on the sign. In r²SCAN, PBEsol and RPBE that flux has a lower activation energy along the interface. They span 0.36 eV, or 22% of the largest."}, "log10_rates": {"about": "The common logarithm of (kT/h) exp(−E/kT), per second, with that activation energy as E. The prefactor is assumed, and entropies and correlation are left out, so it may be off by a few powers of ten.", "at_100_C": {"easiest direction": {"r²SCAN": -35.2, "PBEsol": -36.5, "RPBE": -31.7, "spread": 4.8}, "perfect crystal": {"r²SCAN": -41.8, "PBEsol": -40.5, "RPBE": -36.7, "spread": 5.1}}, "at_400_C": {"easiest direction": {"r²SCAN": -13.5, "PBEsol": -14.3, "RPBE": -11.6, "spread": 2.7}, "perfect crystal": {"r²SCAN": -17.2, "PBEsol": -16.4, "RPBE": -14.3, "spread": 2.9}}}}, "structures": {"of": "Se in place of Mo, with one Mo vacancy, at the interface, relaxed in r²SCAN", "cell_A": [[7.2762, 2.5725, 0.0], [-1.819, 12.8626, 0.0], [1.4082, 1.3979, 23.1221]], "interface_at_z_A": 11.56, "symbols": "N N N N N N N N N N N N N Ti Ti Ti Ti Ti Ti Ti Ti Ti Ti Ti Ti Ti Mo Mo Mo Mo Mo Mo Mo Mo Mo Mo Mo Mo Mo Mo Ti Ti Ti Ti Ti Ti Ti Ti Ti Ti Ti Ti Ti N N N N N N N N N N N N N Ti Ti Ti Ti Ti Ti Ti Ti Ti Ti Ti Ti Ti N N N N N N N N N N N N N Ti Ti Ti Ti Ti Ti Ti Ti Ti Ti Ti Ti Ti Mo Mo Mo Mo Mo Mo Mo Mo Mo Mo Mo Mo Mo Mo Mo Mo Mo Mo Mo Mo Mo Mo Mo Mo Mo Mo Mo Mo Mo Mo Mo Mo Mo Mo Mo Mo Mo Mo Mo Mo Mo Mo Mo Mo Mo Mo Mo Mo Mo Mo Mo Mo Mo Mo Mo Mo Mo Mo Mo Mo Mo Mo Mo Mo Mo Mo Mo Mo Se", "lowest_form_A": [[0.02, 13.75, 18.85], [1.5, 11.16, 18.86], [6.19, 3.46, 18.85], [5.85, 13.73, 18.86], [7.36, 11.15, 18.87], [1.68, 6.02, 18.86], [2.94, 13.74, 18.85], [4.42, 11.15, 18.86], [5.99, 8.58, 18.86], [7.6, 6.03, 18.85], [3.03, 8.58, 18.87], [4.64, 6.02, 18.85], [3.26, 3.46, 18.85], [1.85, 2.61, 20.04], [1.47, 12.88, 20.05], [6.18, 5.19, 20.03], [5.85, 15.46, 20.05], [-0.0, 10.3, 20.05], [1.55, 7.74, 20.03], [4.77, 2.6, 20.05], [4.37, 12.88, 20.05], [5.86, 10.31, 20.04], [7.5, 7.76, 20.02], [2.92, 10.3, 20.05], [4.52, 7.74, 20.02], [3.21, 5.19, 20.02], [-0.44, 14.19, 22.39], [3.23, 3.9, 22.43], [2.43, 6.52, 22.39], [1.53, 9.12, 22.4], [0.56, 11.66, 22.37], [5.93, 3.9, 22.41], [5.13, 6.5, 22.4], [4.26, 9.12, 22.4], [3.32, 11.68, 22.38], [2.31, 14.2, 22.38], [7.82, 6.48, 22.42], [6.98, 9.1, 22.39], [6.07, 11.69, 22.39], [5.07, 14.22, 22.37], [4.38, 12.9, 12.76], [6.0, 10.31, 12.74], [1.4, 12.91, 12.72], [2.99, 10.31, 12.69], [4.66, 7.74, 12.74], [6.18, 5.17, 12.72], [0.08, 10.34, 12.76], [1.68, 7.75, 12.74], [3.26, 5.18, 12.72], [4.7, 2.59, 12.72], [0.33, 5.18, 12.72], [1.8, 2.6, 12.73], [5.79, 15.46, 12.72], [2.94, 12.04, 13.87], [4.52, 9.48, 13.89], [0.01, 12.04, 13.94], [1.58, 9.47, 13.91], [3.17, 6.91, 13.9], [4.69, 4.32, 13.92], [5.9, 12.04, 13.89], [0.21, 6.91, 13.9], [1.76, 4.33, 13.91], [3.25, 1.75, 13.93], [6.11, 6.91, 13.91], [7.61, 4.32, 13.93], [4.36, 14.6, 13.93], [2.91, 13.74, 15.12], [4.46, 11.18, 15.11], [-0.02, 13.75, 15.13], [1.53, 11.18, 15.12], [3.09, 8.62, 15.12], [4.63, 6.05, 15.13], [5.85, 13.74, 15.13], [0.12, 8.61, 15.12], [1.69, 6.05, 15.12], [3.22, 3.47, 15.13], [6.03, 8.62, 15.13], [7.56, 6.04, 15.12], [6.14, 3.46, 15.13], [1.48, 12.89, 16.39], [3.01, 10.32, 16.39], [5.82, 15.46, 16.39], [0.07, 10.32, 16.39], [1.63, 7.75, 16.38], [3.19, 5.18, 16.38], [4.41, 12.88, 16.39], [5.95, 10.32, 16.38], [7.52, 7.75, 16.38], [1.79, 2.6, 16.38], [4.58, 7.75, 16.38], [6.13, 5.17, 16.38], [4.72, 2.6, 16.39], [1.47, 14.6, 17.65], [2.98, 12.02, 17.64], [7.63, 4.32, 17.66], [0.05, 12.02, 17.65], [1.56, 9.44, 17.64], [3.12, 6.88, 17.64], [4.4, 14.6, 17.65], [5.9, 12.01, 17.65], [7.45, 9.44, 17.64], [1.75, 4.31, 17.65], [4.5, 9.44, 17.64], [6.07, 6.88, 17.64], [4.69, 4.32, 17.65], [4.6, 14.1, 1.48], [0.96, 1.24, 1.5], [0.06, 3.82, 1.53], [6.45, 8.96, 1.5], [5.52, 11.54, 1.47], [1.87, 14.1, 1.49], [2.78, 3.81, 1.52], [1.9, 6.39, 1.51], [0.98, 8.97, 1.48], [0.06, 11.54, 1.47], [5.5, 3.81, 1.51], [4.62, 6.39, 1.53], [3.71, 8.96, 1.49], [2.79, 11.54, 1.47], [3.7, 12.82, 3.72], [5.52, 15.39, 3.72], [6.44, 5.09, 3.74], [5.52, 7.67, 3.73], [4.62, 10.25, 3.72], [0.97, 12.82, 3.72], [1.89, 2.52, 3.74], [0.97, 5.1, 3.74], [0.06, 7.67, 3.71], [-0.84, 10.25, 3.72], [4.62, 2.52, 3.74], [3.71, 5.09, 3.74], [2.78, 7.67, 3.72], [1.88, 10.25, 3.72], [2.8, 11.53, 5.96], [4.62, 14.09, 5.98], [5.53, 3.8, 5.98], [4.61, 6.38, 5.97], [3.71, 8.96, 5.95], [0.07, 11.52, 5.97], [0.99, 1.22, 5.98], [0.06, 3.8, 5.97], [6.43, 8.96, 5.96], [5.53, 11.53, 5.94], [1.9, 14.09, 5.98], [2.8, 3.8, 5.97], [1.88, 6.38, 5.96], [0.98, 8.96, 5.94], [1.9, 10.24, 8.16], [3.78, 12.81, 8.2], [4.64, 2.51, 8.21], [3.7, 5.08, 8.2], [2.77, 7.65, 8.15], [-0.8, 10.26, 8.15], [5.57, 15.39, 8.21], [6.43, 5.08, 8.21], [5.5, 7.66, 8.19], [4.6, 10.24, 8.18], [1.04, 12.8, 8.21], [1.9, 2.52, 8.21], [0.96, 5.08, 8.19], [0.04, 7.68, 8.15], [0.94, 8.98, 10.35], [1.99, 14.12, 10.39], [2.78, 3.79, 10.41], [1.78, 6.34, 10.37], [4.76, 14.1, 10.38], [5.57, 3.79, 10.42], [4.53, 6.35, 10.39], [3.52, 8.85, 10.37], [0.24, 11.59, 10.37], [1.05, 1.24, 10.42], [7.28, 6.36, 10.4], [6.36, 8.97, 10.37], [4.58, 11.24, 10.7]], "top_of_the_easiest_route_A": [[0.02, 13.75, 18.85], [1.5, 11.16, 18.86], [6.19, 3.46, 18.85], [5.85, 13.73, 18.86], [7.36, 11.15, 18.87], [1.68, 6.02, 18.86], [2.94, 13.74, 18.85], [4.42, 11.15, 18.86], [5.99, 8.58, 18.86], [7.6, 6.03, 18.85], [3.03, 8.58, 18.87], [4.64, 6.02, 18.85], [3.26, 3.46, 18.85], [1.85, 2.61, 20.04], [1.47, 12.88, 20.05], [6.18, 5.19, 20.03], [5.85, 15.46, 20.05], [-0.0, 10.3, 20.05], [1.55, 7.74, 20.03], [4.77, 2.6, 20.05], [4.37, 12.88, 20.05], [5.86, 10.31, 20.04], [7.5, 7.76, 20.02], [2.92, 10.3, 20.05], [4.52, 7.74, 20.02], [3.21, 5.19, 20.02], [-0.44, 14.19, 22.39], [3.23, 3.9, 22.43], [2.43, 6.52, 22.39], [1.53, 9.12, 22.4], [0.56, 11.66, 22.37], [5.93, 3.9, 22.41], [5.13, 6.5, 22.4], [4.26, 9.12, 22.4], [3.32, 11.68, 22.38], [2.31, 14.2, 22.38], [7.82, 6.48, 22.42], [6.98, 9.1, 22.39], [6.07, 11.69, 22.39], [5.07, 14.22, 22.37], [4.42, 12.9, 12.78], [6.08, 10.31, 12.79], [1.44, 12.87, 12.69], [3.12, 10.33, 12.88], [4.7, 7.74, 12.71], [6.18, 5.16, 12.72], [0.16, 10.31, 12.75], [1.73, 7.78, 12.72], [3.27, 5.19, 12.71], [4.71, 2.58, 12.71], [0.36, 5.19, 12.71], [1.81, 2.59, 12.71], [5.81, 15.44, 12.71], [2.98, 12.04, 13.91], [4.6, 9.46, 13.92], [0.04, 12.03, 13.92], [1.63, 9.47, 13.95], [3.19, 6.91, 13.9], [4.7, 4.31, 13.91], [5.95, 12.04, 13.91], [0.27, 6.9, 13.91], [1.78, 4.33, 13.9], [3.27, 1.73, 13.92], [6.13, 6.9, 13.9], [7.62, 4.31, 13.92], [4.38, 14.6, 13.93], [2.93, 13.74, 15.11], [4.51, 11.18, 15.17], [-0.0, 13.74, 15.11], [1.55, 11.19, 15.14], [3.12, 8.6, 15.14], [4.65, 6.04, 15.12], [5.88, 13.74, 15.13], [0.17, 8.61, 15.14], [1.71, 6.04, 15.12], [3.23, 3.46, 15.12], [6.05, 8.61, 15.13], [7.58, 6.04, 15.12], [6.16, 3.46, 15.12], [1.49, 12.89, 16.4], [3.03, 10.31, 16.4], [5.84, 15.46, 16.39], [0.09, 10.32, 16.4], [1.65, 7.74, 16.39], [3.21, 5.17, 16.38], [4.42, 12.89, 16.4], [5.98, 10.31, 16.4], [7.54, 7.74, 16.38], [1.8, 2.6, 16.38], [4.6, 7.74, 16.38], [6.14, 5.17, 16.38], [4.72, 2.6, 16.38], [1.47, 14.6, 17.65], [2.98, 12.02, 17.65], [7.63, 4.32, 17.65], [0.05, 12.02, 17.65], [1.57, 9.44, 17.65], [3.13, 6.87, 17.64], [4.4, 14.6, 17.65], [5.91, 12.01, 17.65], [7.46, 9.44, 17.64], [1.75, 4.31, 17.65], [4.51, 9.44, 17.65], [6.08, 6.88, 17.64], [4.7, 4.32, 17.65], [4.57, 14.1, 1.47], [0.93, 1.23, 1.5], [0.03, 3.81, 1.53], [6.42, 8.96, 1.5], [5.5, 11.54, 1.47], [1.84, 14.1, 1.49], [2.75, 3.81, 1.52], [1.87, 6.38, 1.52], [0.95, 8.96, 1.47], [0.03, 11.53, 1.47], [5.47, 3.81, 1.51], [4.59, 6.38, 1.53], [3.69, 8.96, 1.48], [2.76, 11.53, 1.47], [3.66, 12.81, 3.71], [5.47, 15.38, 3.71], [6.38, 5.09, 3.74], [5.46, 7.66, 3.73], [4.57, 10.23, 3.71], [0.92, 12.82, 3.7], [1.84, 2.52, 3.73], [0.92, 5.09, 3.73], [0.02, 7.66, 3.71], [-0.9, 10.24, 3.7], [4.56, 2.52, 3.73], [3.65, 5.09, 3.74], [2.74, 7.66, 3.72], [1.84, 10.24, 3.71], [2.72, 11.52, 5.92], [4.53, 14.08, 5.96], [5.46, 3.8, 5.97], [4.53, 6.38, 5.98], [3.63, 8.95, 5.96], [-0.02, 11.51, 5.94], [0.92, 1.22, 5.98], [0.0, 3.8, 5.97], [6.36, 8.94, 5.94], [5.44, 11.5, 5.93], [1.82, 14.08, 5.97], [2.73, 3.8, 5.98], [1.83, 6.38, 5.97], [0.9, 8.94, 5.9], [1.73, 10.2, 8.07], [3.65, 12.78, 8.18], [4.56, 2.52, 8.21], [3.62, 5.08, 8.22], [2.64, 7.68, 8.25], [-0.94, 10.23, 8.12], [5.47, 15.38, 8.19], [6.36, 5.08, 8.2], [5.38, 7.64, 8.18], [4.5, 10.23, 8.18], [0.95, 12.81, 8.18], [1.82, 2.51, 8.2], [0.88, 5.07, 8.21], [-0.07, 7.61, 8.08], [0.33, 8.74, 10.37], [2.35, 10.27, 10.47], [1.93, 14.12, 10.36], [2.71, 3.8, 10.41], [1.69, 6.4, 10.38], [4.65, 14.08, 10.36], [5.49, 3.81, 10.41], [4.45, 6.37, 10.38], [0.09, 11.57, 10.32], [0.97, 1.26, 10.4], [7.21, 6.37, 10.4], [6.12, 8.86, 10.34], [4.76, 11.27, 10.73]]}, "run_times": ["search for forms and paths on the learned potential PET-MAD, 31 runs (127 to 176 atoms): 2 to 3,673 s each on 8 vCPUs (AMD EPYC 9755).", "search for forms and paths on the learned potential PET-MAD, 2 runs (174 to 176 atoms): 5,560 to 8,985 s each on 16 vCPUs (AMD EPYC 9755).", "force constants on the learned potential PET-MAD, from which DFT's optimiser starts, 23 runs (174 to 176 atoms): 51 to 331 s each on 8 vCPUs (AMD EPYC 9755).", "r²SCAN relaxations of forms, paths and saddles in the DFT code, 31 runs (174 to 176 atoms): 13 to 329 s each on one H100.", "r²SCAN single point, with a search for lower electronic states, in the DFT code, 29 runs (127 to 176 atoms): 34 to 64 s each on one H100.", "PBEsol stresses of the perfect crystal, for its lattice, in the DFT code (1 atoms): 5 s on 16 vCPUs (AMD EPYC).", "PBEsol single point, with a search for lower electronic states, in the DFT code, 16 runs (127 to 176 atoms): 28 to 47 s each on one H100.", "RPBE stresses of the perfect crystal, for its lattice, in the DFT code (1 atoms): 4 s on 16 vCPUs (AMD EPYC).", "RPBE single point, with a search for lower electronic states, in the DFT code, 16 runs (127 to 176 atoms): 16 to 47 s each on one H100.", "r²SCAN single point, with a search for lower electronic states, in the DFT code (175 atoms): 56 s on one H200.", "PBEsol single point, with a search for lower electronic states, in the DFT code (175 atoms): 27 s on one H200.", "RPBE single point, with a search for lower electronic states, in the DFT code (175 atoms): 27 s on one H200.", "r²SCAN relaxations of forms, paths and saddles in the DFT code, 11 runs (127 to 129 atoms): 436 to 2,192 s each on 8 vCPUs (AMD EPYC 9755).", "r²SCAN single point, with a search for lower electronic states, in the DFT code (128 atoms): 387 s on 16 vCPUs (AMD EPYC).", "PBEsol single point, with a search for lower electronic states, in the DFT code (128 atoms): 217 s on 16 vCPUs (AMD EPYC).", "RPBE single point, with a search for lower electronic states, in the DFT code (128 atoms): 160 s on 16 vCPUs (AMD EPYC)."]}